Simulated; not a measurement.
{"formula": "MoRuB", "space_group": "Pnma", "property": "optical response and colour of a metal", "method": {"name": "r²SCAN", "program": "dft", "known_error": "In our tests on 21 metals, its reflectance near 633 nm missed the measured one by 4 percentage points in the median, but by 19 to 28 in copper, TiN and AuAl₂, and in an earlier test by 38 in VN."}, "notes": ["The spectrum is that of independent particles, without local fields or spin–orbit coupling. The free electrons' damping isn't calculated, but taken as 0.1 eV. The transitions between bands are smeared by 0.1 eV, and their lifetimes, which would smooth peaks and dips, are left out.", "A reflectance is a flat surface's at normal incidence, and the colour is that of its mirror reflection in daylight. They and ε are means over polarisations. The film is free-standing and has that mean ε, and the sunlight is AM1.5G. The sphere is far smaller than the wavelength, and a value for a range is a mean over photon energy.", "The lowest plasmon is taken as the first energy at which ε₁ rises through zero with an ε₂ under 2, or under 5 if that zero is sharp."], "structure": {"cell": {"a": 6.823, "b": 2.934, "c": 6.98}, "sites": [["Mo", "4c", 0.0246, 0.25, 0.1603], ["Ru", "4c", 0.1642, 0.25, 0.5446], ["B", "4c", 0.2543, 0.25, 0.8418]], "relaxed_in": "r²SCAN", "starting_structure": "a calculated one from the Alexandria database"}, "values": {"unscreened_plasma_energy_of_free_electrons_eV": 3.49, "least_unscreened_plasma_energy_over_polarisations_eV": 2.12, "polarisation_of_plasmon_and_onset": "along b", "lowest_plasmon_eV": null, "interband_onset_eV": null, "reflectance_percent": {"450 nm": 58, "550 nm": 59, "633 nm": 58, "650 nm": 59}, "permittivity_at_633_nm": {"ε1": 14, "ε2": 34}, "interband_ε2": {"0.5 eV": 52, "0.75 eV": 34, "1 eV": 42, "1.25 eV": 31, "1.5 eV": 30, "2 eV": 34, "3 eV": 31, "5 eV": 12}, "colour_CIELAB": {"L*": 81, "a*": -1, "b*": 0, "C*": 1}, "sunlight_absorbed_by_an_opaque_piece_percent": 41, "daylight_through_a_10_nm_film_percent": 11, "width_of_hyperbolic_range_eV": 0.0, "absorption_of_a_small_sphere_in_water_um2_per_um3": {"400 to 700 nm": 7.0, "700 to 1350 nm": 2.7}, "mean_interband_ε2_from_800_to_2500_nm": 36}, "ground_state": {"method": "r²SCAN", "program": "dft", "energy_above_hull_meV_per_atom": 69, "magnetic_order": "none"}, "notes_on_the_results": {"notes": ["The free electrons' plasma energy is 3.49 eV (2.1 along a, 5.1 along b and 2.4 along c). The plasmon is given for light polarised along b, where the crystal conducts best. That polarisation's ε₁ first rises through zero at 0.70 eV, but with an ε₂ of 42 that is too damped to count as a plasmon. That polarisation has no plasmon up to 24 eV.", "Up to 8 eV, the mean ε₂ of the transitions between bands has local peaks of 53 at 0.4 eV and 38 at 1.8 eV. For light polarised along b, the ε₂ of the transitions between bands is already over 1 at 0.3 eV, the lowest energy that is looked at, so no onset is given.", "At 633 nm, depending on the polarisation, it reflects 52% along a, 62% along b and 61% along c, a contrast of 10 points.", "The absorption of a small sphere of it in water has no strong, clear peak between 0.5 and 5 eV, but rises to 42 μm² per μm³ by 5 eV. The sphere's plasmon needs ε₁ near −3.5 and a small ε₂.", "From 2.89 eV to 3.45 eV, ε₁ is negative for one polarisation and positive for another, and that is the widest of several such stretches. But to count as hyperbolic it has to be larger in size than ε₂ in both, and no such range is 0.05 eV wide. Within that stretch it comes nearest at 3.15 eV, where ε is 5.0 + 29i along a, −4.9 + 29i along b and 0.30 + 33i along c."]}, "run_times": {"this_property": ["r²SCAN single point with independent-particle optics (12 atoms, 440 k-points, 220-point k-mesh for the optics, 154 bands, k·p interpolation between the k-points): 1.8 min on 4 vCPUs (Intel Xeon)."]}}